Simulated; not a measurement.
{"material": "amorphous SiO₂/largely crystalline HfO₂ with an oxide layer of Gd, at 10.9×10¹⁴ cations/cm²", "family": "thinner and thicker dipole layers between amorphous silica and largely crystalline hafnia", "design": {"dopant": "Gd", "codopant": null, "share": 50, "cations": 12}, "added_cations_1e14_per_cm2": {"Gd": 10.88}, "method": "Learned potentials made this structure. NEP89 quenched the two films, and PET-MAD relaxed them, and then, with every mass set to 25 u, melted the middle of the stack at 5000 K, held it at 3200 K for 4.5 ps, cooled it to 1400 K in 9 ps and then to 100 K, and relaxed it. r²SCAN in VASP at 420 eV (PAW, Γ point, dipole correction) then relaxed it for up to 12 steps, towards 0.12 eV/Å. Atoms tagged 0 stayed where the potentials put them, and those tagged 2 moved as one body. A threshold shift is the vacuum step of a blank, which is the same stack with a layer of HfO₂, less this stack's. The learned potential is poor for open 4f shells, so it melted Y in place of Gd, and only the DFT relaxation tells the two apart. There Gd is trivalent, with its 4f electrons held in the core, so their levels are left out of the gap. Our DFT code has no PAW file of Eu, Gd or Yb with 4f in the core, so VASP calculated these cells. The undoped ones are our DFT code's. The blank's layer has as many cations as this one. What HSE06 adds to the blank is taken from a blank with eight. No cell was tested for whether bonds still join the silica to the hafnia.", "check_against_measurements": "At this dose the method failed its check. With La, Al and Y, mean shifts from the blank were 0.37 V off, where predicting no shift gives 0.29, though the three came out in the measured order. From the stack with no layer, which wasn't the check's zero, they were 0.20 V off. The measured values were interpolated or scaled from other doses, and the other elements and quantities are unchecked at this one. Measured with Gd alone, in other stacks: about −0.35 V from a cap of unknown dose, though +0.11 V without the gate's silicon overlayer (Caraveo-Frescas et al., Applied Physics Letters, 2012).", "limits": "There is no silicon channel, gate metal or fixed charge, and the layer was put at the interface by hand. The potentials have no explicit long-range electrostatics. PET-MAD's energies favour large dipoles more than r²SCAN's do, so it probably exaggerates differences between layers. The slab's free faces can set its gap. The melt's height is fixed by an assumed volume for each oxide, which the added thickness mostly repeats.", "note": "This is one small glass. Its step scatters from glass to glass by 0.6 to 1.2 V, depending on the layer, so only the mean of many is a prediction. A state's shares are of its weight inside VASP's PAW spheres, and another division would give other shares.", "zero_of_the_shifts": "The blank only adds HfO₂ to HfO₂, which should shift nothing, yet its vacuum step lies 0.41 ± 0.05 V from that of the stack with no layer, for an unknown cause. So the zero of these shifts is unsure by about that much, and those from the blank were mostly more negative than the measured ones.", "threshold_shift_of_all_cells_V": {"mean": -0.701, "standard_error": 0.078, "cells": 128, "mean_from_the_stack_with_no_layer": -0.291}, "r2SCAN": {"vacuum_step_hafnia_less_silica_eV": -2.197, "slab_gap_eV": 3.268, "highest_filled_state_shares": {"O": 0.94, "Si": 0.01, "Hf": 0.0, "Gd": 0.05}, "lowest_empty_state_shares": {"O": 0.14, "Si": 0.0, "Hf": 0.86, "Gd": 0.0}, "threshold_shift_V": 0.647, "largest_force_left_eV_per_angstrom": 0.174, "dopants": {"Gd": {"effective_coordination_number": 5.13, "oxygen_bond_angstrom": 2.278, "share_of_its_oxygens_on_Si": 0.4, "share_of_its_oxygens_on_Hf": 0.55}}, "Si_O_Si_bridges": 41, "oxygens_on_one_Si": 14, "O_O_bonds": 0}, "structure_from_the_learned_potentials": {"cell_angstrom": [10.5, 10.5, 31.0], "elements": "O Si O Si O O O Si O O Si Si O O Si Si O Si O Si O O O O O O Si O O Si Si O Si O O O O O O O O O Si O Si Si Si Si O O O O O O O O Si Si O O O O Si Si O O Si O O O O Si O O Hf O Hf O O O O O O O Hf Hf O Hf O O O O O O O O O O O Hf O Hf O O O Hf Hf O Hf O Hf O O O O Hf O O O O O Hf Hf Hf O Hf O Hf O O O O O Hf Hf O Hf Hf Hf O Hf O Hf O O Gd O O O O O O O Gd Gd Gd O Gd Gd Gd Gd Gd Gd O O O O O O Gd O O Gd O", "tags": "100110101110011100010110001110011100100000011001011110001000101100111110121121111111111222122111222222212111222122212121222111112221211222211122111111111111111111111111111111", "positions_angstrom": [[5.798, 1.222, 12.382], [8.084, 5.656, 6.84], [2.458, 1.23, 8.036], [1.495, 2.144, 11.346], [4.106, 6.036, 10.137], [4.621, 7.228, 5.745], [2.275, 3.007, 10.148], [8.967, 0.831, 7.424], [3.679, 9.708, 12.252], [5.442, 8.281, 10.639], [0.549, 3.774, 16.977], [7.81, 8.662, 7.042], [7.625, 8.585, 8.675], [5.632, 3.8, 12.092], [3.266, 6.212, 11.512], [6.514, 9.123, 9.784], [8.011, 5.58, 8.468], [2.859, 3.557, 6.007], [8.404, 7.239, 6.513], [4.541, 4.183, 13.243], [5.014, 1.647, 7.483], [8.507, 7.143, 10.782], [0.055, 2.81, 11.689], [6.356, 9.006, 6.41], [0.539, 3.223, 8.205], [4.599, 8.04, 8.208], [6.31, 2.447, 11.486], [9.065, 4.608, 10.568], [5.215, 5.109, 14.432], [5.016, 5.669, 6.159], [3.93, 6.607, 8.635], [7.499, 9.6, 11.032], [1.259, 7.365, 9.501], [0.036, 4.893, 15.927], [9.648, 1.973, 6.476], [4.716, 5.544, 7.737], [1.199, 0.776, 10.526], [10.43, 6.488, 9.192], [6.643, 5.344, 6.075], [5.637, 10.237, 8.998], [2.336, 6.854, 8.392], [2.965, 3.714, 7.618], [6.07, 1.26, 8.63], [7.941, 2.471, 11.669], [4.807, 8.617, 12.114], [10.417, 3.417, 6.686], [4.815, 8.59, 6.679], [8.842, 8.036, 14.728], [9.85, 0.458, 8.719], [9.956, 9.51, 11.125], [8.79, 8.476, 13.106], [2.335, 1.863, 12.634], [1.857, 6.909, 10.994], [3.967, 4.629, 5.412], [7.546, 1.38, 7.982], [0.984, 8.976, 9.284], [8.713, 8.574, 11.495], [3.644, 0.997, 6.894], [3.87, 9.921, 6.464], [9.304, 4.615, 6.455], [3.268, 4.864, 12.429], [1.226, 3.705, 5.703], [8.99, 5.96, 9.735], [9.158, 3.591, 11.825], [8.76, 9.914, 6.636], [3.258, 1.998, 5.647], [0.211, 10.236, 9.884], [5.989, 8.747, 13.224], [5.972, 2.242, 9.908], [8.978, 4.34, 13.213], [7.812, 6.83, 15.002], [2.073, 2.758, 8.571], [10.445, 2.502, 19.815], [3.109, 9.231, 23.766], [10.247, 1.361, 21.426], [8.336, 7.549, 21.783], [1.357, 8.117, 24.052], [1.373, 7.938, 21.924], [3.408, 7.337, 15.683], [6.803, 10.232, 20.44], [6.333, 2.622, 19.75], [3.09, 0.014, 15.656], [1.355, 2.702, 21.92], [8.459, 7.416, 17.996], [2.998, 1.397, 21.361], [3.102, 6.566, 21.426], [4.623, 0.218, 21.508], [10.107, 0.204, 25.154], [8.356, 4.301, 25.58], [4.855, 4.301, 25.588], [0.633, 4.698, 18.339], [8.359, 1.495, 25.529], [1.359, 9.555, 25.578], [5.758, 7.296, 16.921], [3.044, 2.875, 19.887], [1.414, 5.429, 21.738], [10.106, 9.231, 23.765], [8.356, 9.553, 25.58], [4.856, 6.744, 25.531], [3.108, 5.451, 25.156], [10.104, 1.454, 23.57], [3.109, 0.2, 25.157], [1.354, 6.745, 25.523], [9.984, 10.257, 20.241], [1.353, 1.497, 25.527], [1.319, 9.241, 20.292], [10.188, 6.606, 21.448], [8.339, 2.212, 21.722], [6.607, 0.202, 25.157], [3.109, 3.981, 23.766], [8.355, 2.866, 24.054], [10.435, 7.702, 19.772], [6.603, 3.982, 23.767], [3.109, 1.454, 23.574], [4.857, 9.552, 25.584], [1.293, 4.087, 20.228], [6.602, 6.705, 23.575], [3.158, 8.093, 20.05], [6.604, 9.233, 23.764], [1.418, 0.125, 21.818], [10.106, 6.703, 23.57], [8.356, 8.116, 24.054], [6.605, 5.45, 25.158], [6.876, 6.199, 18.083], [4.923, 7.893, 21.917], [9.243, 0.713, 16.408], [4.951, 5.003, 18.084], [4.946, 9.238, 20.205], [1.36, 4.303, 25.58], [3.108, 6.704, 23.573], [4.86, 1.495, 25.533], [4.819, 5.371, 21.485], [8.358, 6.742, 25.524], [4.766, 4.052, 19.924], [6.505, 6.585, 21.435], [10.108, 3.979, 23.765], [4.857, 8.114, 24.056], [1.358, 2.865, 24.053], [10.108, 5.451, 25.154], [6.95, 5.195, 20.011], [6.408, 1.46, 21.399], [8.489, 9.554, 15.312], [4.856, 2.864, 24.057], [6.605, 1.456, 23.573], [4.115, 2.979, 14.237], [8.575, 4.113, 15.234], [4.1, 7.178, 12.541], [6.302, 7.687, 19.717], [4.646, 9.475, 18.258], [9.713, 4.932, 20.554], [2.017, 3.132, 16.733], [8.35, 1.818, 14.974], [1.645, 8.047, 17.612], [8.462, 3.534, 19.334], [10.43, 6.734, 17.446], [3.718, 7.295, 17.834], [2.553, 0.228, 19.597], [7.328, 0.182, 13.585], [5.824, 0.342, 17.031], [4.12, 3.813, 16.259], [8.365, 9.071, 19.414], [3.898, 0.818, 13.683], [2.478, 1.011, 17.464], [9.856, 2.66, 17.074], [7.974, 0.235, 17.853], [10.326, 7.714, 15.315], [0.57, 0.042, 16.663], [5.795, 0.292, 14.985], [2.952, 5.413, 19.731], [5.478, 7.227, 14.762], [4.792, 2.703, 21.881], [4.522, 2.033, 17.28], [1.784, 8.798, 15.55], [7.884, 4.615, 17.423]]}, "structure_after_r2SCAN": {"cell_angstrom": [10.5, 10.5, 31.0], "elements": "O Si O Si O O O Si O O Si Si O O Si Si O Si O Si O O O O O O Si O O Si Si O Si O O O O O O O O O Si O Si Si Si Si O O O O O O O O Si Si O O O O Si Si O O Si O O O O Si O O Hf O Hf O O O O O O O Hf Hf O Hf O O O O O O O O O O O Hf O Hf O O O Hf Hf O Hf O Hf O O O O Hf O O O O O Hf Hf Hf O Hf O Hf O O O O O Hf Hf O Hf Hf Hf O Hf O Hf O O Gd O O O O O O O Gd Gd Gd O Gd Gd Gd Gd Gd Gd O O O O O O Gd O O Gd O", "tags": "100110101110011100010110001110011100100000011001011110001000101100111110121121111111111222122111222222212111222122212121222111112221211222211122111111111111111111111111111111", "positions_angstrom": [[5.671, 1.278, 12.211], [8.084, 5.656, 6.84], [2.458, 1.23, 8.036], [1.436, 2.18, 11.338], [4.099, 6.071, 10.151], [4.621, 7.228, 5.745], [2.251, 3.019, 10.154], [8.967, 0.831, 7.424], [3.532, 9.792, 12.042], [5.447, 8.289, 10.647], [0.288, 3.892, 16.865], [7.81, 8.662, 7.042], [7.625, 8.585, 8.675], [5.612, 3.885, 12.019], [3.232, 6.268, 11.502], [6.509, 9.12, 9.768], [8.011, 5.58, 8.468], [2.859, 3.557, 6.007], [8.404, 7.239, 6.513], [4.552, 4.256, 13.198], [5.014, 1.647, 7.483], [8.499, 7.154, 10.781], [-0.02, 2.815, 11.662], [6.356, 9.006, 6.41], [0.539, 3.223, 8.205], [4.599, 8.04, 8.208], [6.255, 2.524, 11.402], [9.026, 4.59, 10.502], [5.291, 5.169, 14.364], [5.016, 5.669, 6.159], [3.93, 6.607, 8.635], [7.483, 9.639, 11.003], [1.25, 7.372, 9.484], [-0.286, 5.006, 15.841], [9.648, 1.973, 6.476], [4.716, 5.544, 7.737], [1.172, 0.79, 10.549], [10.43, 6.488, 9.192], [6.643, 5.344, 6.075], [5.637, 10.237, 8.998], [2.336, 6.854, 8.392], [2.965, 3.714, 7.618], [6.07, 1.26, 8.63], [7.876, 2.498, 11.702], [4.696, 8.73, 12.037], [10.417, 3.417, 6.686], [4.815, 8.59, 6.679], [8.629, 8.184, 14.703], [9.85, 0.458, 8.719], [9.946, 9.51, 11.118], [8.667, 8.556, 13.082], [2.225, 1.954, 12.668], [1.819, 6.932, 10.991], [3.967, 4.629, 5.412], [7.546, 1.38, 7.982], [0.984, 8.976, 9.284], [8.682, 8.603, 11.471], [3.644, 0.997, 6.894], [3.87, 9.921, 6.464], [9.304, 4.615, 6.455], [3.257, 4.945, 12.44], [1.226, 3.705, 5.703], [8.981, 5.973, 9.725], [9.108, 3.627, 11.789], [8.76, 9.914, 6.636], [3.258, 1.998, 5.647], [0.214, 10.241, 9.879], [5.775, 8.978, 13.234], [5.973, 2.334, 9.828], [8.923, 4.494, 13.104], [7.6, 6.963, 14.956], [2.073, 2.758, 8.571], [10.178, 2.823, 19.77], [2.8, 9.546, 23.652], [9.95, 1.688, 21.347], [8.035, 7.846, 21.668], [1.048, 8.432, 23.938], [1.046, 8.259, 21.856], [3.161, 7.147, 15.642], [6.486, 10.544, 20.34], [6.011, 2.916, 19.656], [3.103, -0.092, 15.574], [1.062, 3.038, 21.832], [8.193, 7.642, 17.959], [2.691, 1.736, 21.258], [2.792, 6.899, 21.334], [4.307, 0.565, 21.379], [9.798, 0.519, 25.041], [8.047, 4.616, 25.467], [4.546, 4.616, 25.474], [0.511, 4.86, 18.187], [8.05, 1.811, 25.416], [1.05, 9.87, 25.464], [5.528, 7.639, 16.87], [2.778, 3.235, 19.829], [1.11, 5.764, 21.617], [9.797, 9.546, 23.651], [8.046, 9.868, 25.467], [4.547, 7.059, 25.417], [2.799, 5.766, 25.043], [9.795, 1.769, 23.456], [2.8, 0.516, 25.043], [1.045, 7.06, 25.41], [9.69, 10.587, 20.198], [1.044, 1.812, 25.413], [1.024, 9.594, 20.268], [9.898, 6.935, 21.318], [8.033, 2.523, 21.626], [6.298, 0.517, 25.043], [2.8, 4.296, 23.652], [8.046, 3.181, 23.941], [10.196, 8.056, 19.681], [6.294, 4.297, 23.653], [2.8, 1.77, 23.461], [4.548, 9.867, 25.47], [1.016, 4.401, 20.124], [6.292, 7.02, 23.461], [2.828, 8.451, 20.019], [6.295, 9.548, 23.651], [1.128, 0.465, 21.773], [9.797, 7.019, 23.456], [8.046, 8.432, 23.94], [6.296, 5.765, 25.045], [6.602, 6.474, 18.023], [4.624, 8.222, 21.832], [9.077, 0.923, 16.266], [4.702, 5.268, 18.021], [4.645, 9.552, 20.126], [1.05, 4.618, 25.466], [2.799, 7.02, 23.459], [4.551, 1.81, 25.419], [4.507, 5.712, 21.396], [8.049, 7.058, 25.411], [4.5, 4.372, 19.865], [6.193, 6.9, 21.332], [9.799, 4.294, 23.652], [4.548, 8.429, 23.942], [1.049, 3.181, 23.939], [9.799, 5.766, 25.04], [6.659, 5.488, 19.954], [6.097, 1.769, 21.291], [8.276, 9.696, 15.267], [4.547, 3.179, 23.943], [6.296, 1.771, 23.459], [4.07, 3.074, 14.182], [8.227, 4.378, 15.067], [4.016, 7.289, 12.518], [5.944, 7.965, 19.613], [4.264, 9.788, 18.216], [9.472, 5.316, 20.305], [1.726, 3.207, 16.56], [8.308, 2.009, 14.814], [1.414, 8.255, 17.45], [8.177, 3.768, 19.199], [10.166, 6.898, 17.401], [3.458, 7.47, 17.825], [2.197, 0.585, 19.533], [7.302, 0.38, 13.432], [5.608, 0.495, 16.893], [3.802, 4.045, 16.153], [8.089, 9.377, 19.314], [3.847, 0.856, 13.588], [2.312, 1.049, 17.285], [9.596, 2.798, 17.12], [7.782, 0.472, 17.727], [10.092, 7.821, 15.294], [0.407, 0.242, 16.312], [5.772, 0.661, 14.853], [2.679, 5.783, 19.629], [5.283, 7.338, 14.704], [4.507, 3.03, 21.797], [4.28, 2.227, 17.118], [1.637, 8.784, 15.343], [7.612, 4.904, 17.348]]}, "run_times": ["melt and quench of 2 cells with the learned potential PET-MAD, 64 runs (174 atoms): 2,160 to 6,438 s each on 4 vCPUs (AMD EPYC, Intel Xeon).", "r²SCAN relaxation in VASP, 128 runs (174 atoms): 1,332 to 7,507 s each on 16 vCPUs (AMD EPYC, Intel Xeon).", "HSE06 single point in VASP, 4 runs (174 atoms): 1,498 to 1,744 s each on 16 vCPUs (AMD EPYC)."]}